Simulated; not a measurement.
{"material": "amorphous Ti₀.₈Hf₀.₂O₂ on InP", "family": "amorphous insulators on silicon, germanium and other cubic channels", "design": {"channel": "InP", "host": "Ti", "guest": "Hf", "share": 0.2, "nitrogen": 0}, "what": "band alignment of amorphous Ti₀.₈Hf₀.₂O₂ and InP(001), as the mean of 10 stacks", "method": "A stack is periodic, with two abrupt interfaces on InP(001), and has no native oxide, interlayer, hydrogen or fixed charge. Both of the channel's faces end in In. The insulator has just enough extra anions to take the electrons of the faces' cut bonds. The insulator was melted and quenched between the faces by the learned potential PET-MAD, with every mass set to 25 u, under restraints that keep the channel whole, its back bonds free of anions, the anions apart and the film unpolarised. Then r²SCAN relaxed it for up to about eight steps at one k-point, with the channel's inner planes held, and lined up the two sides by the potentials at their atoms. The insulator's edges are medians over 6 cells of the glass alone, which PET-MAD quenched and r²SCAN relaxed. They are from PBE0 with 1/ε∞ of exact exchange, in one snapshot of PET-MAD's zero-point and 300 K vibrations. The channel's edges are HSE06's at r²SCAN's lattice, with the valence edge raised as spin–orbit coupling raises r²SCAN's. The code is our DFT code, but for the channel's lattice and spin–orbit shift and the glass's ε∞, which are VASP's. The optical permittivity is from r²SCAN in VASP.", "check_against_measurements": {"summary": "This method failed its check, against internal photoemission from one group on 12 channels and photoemission from seven groups on silicon. Between channels, a change in the insulator's conduction edge over the channel's valence edge was 0.68 eV off (root mean square), where 0.5 was allowed and predicting no change gives 0.70. A change of insulator was 0.69 eV off for electrons, against 0.64, and 0.87 for holes, against 0.92. Without silica, both were about twice as far off as predicting no change. Against internal photoemission, the conduction edges of insulators other than silica lay 0.5 eV too low on silicon, on average, and 0.5 eV too high on germanium. Barriers for holes were 0.7 eV too high on average, and Al₂O₃'s and HfO₂'s on silicon 0.9 to 2.3 eV too high. Nine of the alloy channels weren't compared, SiGe among them. The channel's gap, which the barrier for electrons subtracts, is unchecked, as are the density, the permittivity and the bonds.", "properties": {}}, "caveats": ["The potential feels no long-range field, and it sets where the ions near the interface end up, and so the interface's dipole. Melting eight pairs again in r²SCAN moved their mean barriers by up to 0.7 eV, and the standard errors leave that out.", "A stack has a gap if r²SCAN gives it over 0.3 eV at its one k-point. The others are averaged in, and the mean is unsound if they are the majority.", "By our own rule, a cell is partly crystallised if its cations' strongest Bragg peak is over half a perfect crystal's. Glassy ones have 0.15 to 0.4 of it, and some lie between.", "The hybrid's gaps of these glasses can miss those of real films by about 2 eV either way. Silica's is 9.9 eV against a measured 8.9 (Afanas'ev and Stesmans, 2000)."], "percent_of_stacks_with_a_gap": 100.0, "channel_gap_ev": 1.329, "values": {"electron_barrier_ev": 1.375, "hole_barrier_ev": 2.102, "insulator_gap_ev": 4.806}, "standard_errors_of_sampling": {"electron_barrier_ev": 0.089, "hole_barrier_ev": 0.097, "insulator_gap_ev": 0.125}, "standard_deviation_between_stacks_ev": 0.2, "with_the_glass_edges_from": {"r2scan": {"electron_barrier_ev": 0.639, "hole_barrier_ev": 1.437}, "hse06": {"electron_barrier_ev": 1.142, "hole_barrier_ev": 2.089}, "dielectric_dependent_pbe0_at_rest": {"electron_barrier_ev": 1.377, "hole_barrier_ev": 2.253}}, "partly_crystallised_but_counted_with_the_rest": {"stacks": "0 of 10", "cells_of_the_glass": "0 of 6"}, "definitions": "The barrier for holes is the channel's valence edge less the insulator's, and that for electrons is the insulator's conduction edge less the channel's. By our own rule, the glass's valence edge passes over one filled level for every 20 anions, which in oxides usually puts it 0.2 to 0.7 eV under the highest, and with nitrogen can put it further. Its conduction edge passes over up to as many empty levels that are spread over fewer than ten atoms.", "run_times": ["r²SCAN and HSE06 on the channel's crystal in our DFT code (8 atoms): 28 s on 16 vCPUs (AMD EPYC).", "melt, quench and vibrations of the glass with PET-MAD, 6 runs (105 atoms): 1,801 to 2,863 s each on 4 vCPUs (AMD EPYC).", "r²SCAN relaxation of the glass in our DFT code, 6 runs (105 atoms): 238 to 705 s each on 16 vCPUs (AMD EPYC, Intel Xeon).", "levels of the glass in our DFT code, once with HSE06 and twice with dielectric-dependent PBE0, 6 runs (105 atoms): 349 to 1,155 s each on 16 vCPUs (AMD EPYC, Intel Xeon).", "melt and quench of the insulator on the channel with PET-MAD, 10 runs (250 atoms): 639 to 1,597 s each on 16 vCPUs (AMD EPYC, Intel Xeon).", "r²SCAN relaxation of the stack in our DFT code, 10 runs (250 atoms): 276 to 652 s each on 16 vCPUs (AMD EPYC, Intel Xeon)."]}